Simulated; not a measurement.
{"formula": "C14H12N2O10Zn", "space_group": "P2_1/c", "property": "orbital make-up of the electronic states", "method": {"name": "r²SCAN+rVV10, with Löwdin's projections of the states", "program": "our DFT code", "known_error": "In our tests on 61 crystals, our DFT code and VASP agreed within 0.05 eV on a centre and 1 point on a share nine times in ten, but another choice of orbitals often changes a share by 10 to 60% of itself, and typically moves a centre by 0.1 eV, or by 0.3 for an early metal's d and 0.7 for a metal's p."}, "notes": ["Our DFT code projects the states on free atoms' orbitals, made orthogonal by Löwdin's method, and our own script averages over energy, so counts and shares are approximate.", "A shell's centre is the mean energy of the middle 80% of its filled states, over all its element's atoms, and its marks are the means around their 10% and 90% points. Its count includes its share of the bonds, so a formally empty shell has one too.", "In our tests against measurement (in arXiv:1505.05245 and arXiv:2007.11150), r²SCAN put the d states of Zn and Cd 1.6 to 3.2 eV too high.", "Energies are from the valence-band top, and states are counted down to −12 eV, or −17 for Zn 3d. A shell may have gaps between its marks, so its centre is a mean and needn't be a level. Weight in a distant band can pull a mark far out, and the centre too.", "The shares of the highest filled and the lowest empty state are means over any states that are degenerate with them. Those within 0.3 eV can differ, since a flatter band nearby can outweigh that state.", "The rest of the states lies in shells that aren't named, such as most elements' outer s, or in no orbital, as between the atoms. Most metals' empty p shells aren't projected on, so their neighbours' counts and shares take in part of that weight.", "The remaining notes are on the crystal's structure and ground state.", "In a crystal of molecules, the gap in r²SCAN+rVV10 was typically 35 to 45% narrower than by G₀W₀ in our tests."], "caution": "Some of these results are doubtful; see the notes after them.", "values": {"filled_shells": {"N 2p": {"electrons_per_atom": 3.6, "centre_eV": -4.5, "lower_mark_eV": -9.9, "upper_mark_eV": -1.0}, "H 1s": {"electrons_per_atom": 0.5, "centre_eV": -6.43, "lower_mark_eV": -10.1, "upper_mark_eV": -3.3}, "Zn 3d": {"electrons_per_atom": 10.0, "centre_eV": -3.79, "lower_mark_eV": -5.2, "upper_mark_eV": -1.7}, "C 2p": {"electrons_per_atom": 2.5, "centre_eV": -5.34, "lower_mark_eV": -10.2, "upper_mark_eV": -1.4}, "O 2p": {"electrons_per_atom": 4.8, "centre_eV": -3.53, "lower_mark_eV": -7.9, "upper_mark_eV": -0.9}}, "shares_within_0.3_eV_of_the_valence_band_top_percent": {"O 2p": 44, "N 2p": 22, "Zn 3d": 20, "C 2p": 6, "H 1s": 1, "the rest": 7}, "shares_within_0.3_eV_of_the_conduction_band_bottom_percent": {"C 2p": 71, "O 2p": 21, "N 2p": 5, "the rest": 3}, "shares_of_the_highest_filled_state_percent": {"O 2p": 40, "N 2p": 24, "Zn 3d": 20, "C 2p": 7, "H 1s": 1, "the rest": 7}, "shares_of_the_lowest_empty_state_percent": {"C 2p": 74, "O 2p": 20, "N 2p": 3, "the rest": 3}}, "structure": {"cell": {"a": 9.224, "b": 7.824, "c": 12.845, "beta": 129.54}, "sites": [["N", "4e", 0.2037, 0.1597, 0.0356], ["H", "4e", 0.0045, 0.1279, 0.2008], ["H", "4e", 0.0342, 0.1287, 0.4649], ["H", "4e", 0.1077, 0.5481, 0.743], ["H", "4e", 0.289, 0.5696, 0.0187], ["H", "4e", 0.3485, 0.1078, 0.812], ["H", "4e", 0.4002, 0.5562, 0.8805], ["Zn", "2a", 0, 0, 0], ["C", "4e", 0.1739, 0.1741, 0.5094], ["C", "4e", 0.2846, 0.6309, 0.3208], ["C", "4e", 0.3139, 0.0661, 0.538], ["C", "4e", 0.3672, 0.6052, 0.6093], ["C", "4e", 0.37, 0.0872, 0.0897], ["C", "4e", 0.4804, 0.6872, 0.38], ["C", "4e", 0.4862, 0.1373, 0.5935], ["O", "4e", 0.0935, 0.0605, 0.2], ["O", "4e", 0.1762, 0.7368, 0.3105], ["O", "4e", 0.2219, 0.6672, 0.583], ["O", "4e", 0.2311, 0.025, 0.7831], ["O", "4e", 0.4925, 0.1958, 0.8502]], "relaxed_in": "r²SCAN+rVV10", "starting_structure": "a measured one from the Crystallography Open Database"}, "ground_state": {"method": "r²SCAN+rVV10", "program": "our DFT code", "energy_above_hull_meV_per_atom": 174, "magnetic_order": "none"}, "notes_on_the_results": {"notes": ["What a shell has below the lowest energy that is counted, as in the 2s bands of N, O and F, is left out, so its count can be short. That limit may run through a band here, so the marks and centres of H 1s and C 2p may depend on it.", "The remaining notes are on the crystal's structure and ground state.", "Its volume ends 5% smaller than in the measured structure from which it began. The calculation leaves out thermal and zero-point expansion."]}, "run_times": {"this_property": ["Our DFT code, r²SCAN+rVV10 single point with density of states (78 atoms, 36 k-points, 252-point k-mesh for the density of states): 3.8 min on 16 vCPUs (Intel Xeon)."]}}